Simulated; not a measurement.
{"material": "amorphous HfAl₂O₅", "defect": "Si in place of Al", "method": "These results are calculated by density functional theory, in the hybrid HSE06 unless a key names another functional. The film is modelled by 6 periodic cells, with no surface, which were chosen from 8 for a low energy and a wide gap. First the learned potential PET-MAD-S 1.6 quenched them from the melt at about 70 K/ps, with springs to keep hot anions from pairing. r²SCAN then aged each by keeping whichever of over 100 local disturbances lowered it, and r²SCAN+rVV10 relaxed it to zero stress. Plain r²SCAN then relaxed its atoms once more. Each site is a random Al atom of a cell. The film only relaxes about the defect, and isn't melted or annealed with it, so an impurity that was there during growth may be bonded otherwise. Our plane-wave PAW DFT code relaxed each charge at fixed volume and spin, first in r²SCAN (500 eV) from distorted starts and from the neighbouring charges' structures, and then in HSE06 (450 eV) from the best of those, at the k-point (¼, ¼, ¼), with Γ too for the band edges. Spin–orbit coupling and zero-point motion are left out. Charged cells have Kumagai and Oba's correction, and vertical levels that of Gake et al., both in our own code, with the film's dielectric constants from perturbation theory in r²SCAN, at Γ in one to three of its cells.", "known_error": "In our tests, mostly on vacancies, H and main-group guests in oxides and nitrides, a site's thermodynamic level in HSE06 moved by 0.05 eV in VASP at the same structures (root mean square), by 0.2 in a cell four times as large, and by 0.2 with 60% more starts, which moved a mean of six sites by 0.1. Most hardly moved, and a few by 1 eV or more. Those starts moved HSE06's vertical levels by 0.4 eV, and formation energies in both HSE06 and r²SCAN by 0.2, apart from two sites in Si₃N₄. Where we compared them, HSE06's gaps of such cells lay from about 1.5 eV under measured ones (SiO₂ and AlN) to about 1 over (Nb₂O₅), so whether a level near an edge is in a real film's gap isn't settled.", "check_against_measurements": "In HSE06, eleven vertical levels in amorphous oxides were 0.9 eV from measured absorption, photoemission and detrapping energies (root mean square), which misses our bar of 0.6, though an absorption also has the attraction that these leave out. The error in a change was 1.2 eV, against 2.1 for predicting none. HSE06's thermodynamic levels in two silicate glasses failed against redox potentials in melts: under 80% of pairs were in order, and changes were worse than predicting none. A melt compensates each charge and these cells don't, and the errors follow the defect's charge, by about 1 eV for each unit.", "definitions": "A level is the Fermi level at which two relaxed charges are equal in energy, whatever barrier lies between them. A vertical level keeps the atoms of its first charge, and has no attraction between electron and hole. Each method's edges are its own highest filled and lowest empty levels of the same cell with nothing added. They can be tail states, and they and the film's own traps can lie on the miscoordinated atoms that a fast quench leaves. U is the level at which a charge gains an electron less that at which it loses one. It is given only at sites where every carrier is on or beside the defect, and the spin on the Si changes in both steps with no bond between anions made or broken, so its mean needn't be the difference of the mean levels. A carrier counts as spread if under about half of it lies in a sphere of 15 atoms' volume. So small a cell can't hold a shallow, hydrogen-like state. A state with no unpaired electron is spin-restricted. Each method has its own state of each charge, which is the lowest that it found, except that one with a spread carrier has to be 0.7 eV lower to count, and one with a carrier trapped elsewhere 0.5 eV. Charges that weren't tried can be lower, as the film itself can trap further carriers. A bond is any contact within 0.45 Å of the covalent radii's sum that no third atom bridges at over 80°. Formation energies have the Fermi level at the method's own valence edge, and exchange atoms with Si and fcc Al. They leave out what the glass itself gained, where undoing the defect shows a gain. If the Si held all the change, its formal valence would be the charge plus 3. An atom's spin or share is that in its Voronoi cell.", "charges_tried": ["+1", "0", "−1"], "site": "3 of 6", "place_angstrom": [2.54, 3.18, 4.39], "bonds_of_the_Al_that_was_there_in_r2scan": "O at 1.76, O at 1.78, O at 1.82, O at 1.83 Å", "the_host_cells_atoms_by_number_of_bonds_in_r2scan": {"Al": {"4": 9, "5": 15, "6": 4}, "Hf": {"6": 4, "7": 8, "8": 2}, "O": {"2": 1, "3": 47, "4": 22}}, "structure_before_relaxing_made_from_the_r2scan_host": {"lattice_angstrom": [[10.481, 0.263, -0.038], [0.264, 10.59, -0.136], [-0.039, -0.135, 10.837]], "positions_angstrom": {"Al1": [7.61, 3.88, 3.61], "Al2": [4.09, 4.8, 6.17], "Al3": [2.14, 8.14, 10.09], "Al4": [4.67, 5.15, 3.28], "Al5": [9.76, 1.92, 10.57], "Al6": [1.59, 0.49, 8.94], "Al7": [3.72, 10.26, 3.5], "Al8": [9.7, 6.68, 6.04], "Al9": [6.31, 9.16, 2.06], "Al10": [3.95, 3.42, 10.56], "Al11": [9.69, 4.06, 1.84], "Al12": [10.24, 7.91, 8.89], "Al13": [7.59, 6.3, 1.47], "Al14": [4.96, 1.39, 8.42], "Al15": [0.6, 8.87, 3.81], "Al16": [2.54, 2.82, 7.79], "Al17": [7.03, 5.8, 5.54], "Al18": [2.71, 5.88, 8.88], "Al19": [3.35, 7.82, 2.44], "Al20": [9.65, 8.5, 0.91], "Al21": [8.26, 8.24, 3.76], "Al22": [1.1, 8.61, 6.72], "Al23": [0.82, 0.79, 4.53], "Al24": [1.73, 5.48, 1.15], "Al25": [1.81, 6.0, 4.28], "Al26": [3.59, 10.35, 6.35], "Al27": [10.05, 3.88, 5.13], "Hf28": [7.59, 8.49, 7.12], "Hf29": [4.67, 6.72, 10.85], "Hf30": [1.92, 1.95, 1.38], "Hf31": [9.55, 1.03, 7.12], "Hf32": [7.17, 3.52, 10.49], "Hf33": [4.58, 7.74, 7.24], "Hf34": [7.5, 0.05, 9.79], "Hf35": [8.48, 0.85, 2.29], "Hf36": [7.74, 6.49, 9.3], "Hf37": [5.11, 1.92, 2.23], "Hf38": [4.42, 10.18, 0.06], "Hf39": [10.28, 4.29, 8.42], "Hf40": [7.05, 3.12, 7.06], "Hf41": [6.4, 0.3, 5.38], "O42": [5.92, 7.19, 5.9], "O43": [7.96, 4.56, 1.71], "O44": [9.86, 8.2, 7.03], "O45": [2.31, 8.97, 3.36], "O46": [3.54, 5.99, 7.27], "O47": [9.78, 6.16, 9.02], "O48": [5.51, 3.45, 0.78], "O49": [1.46, 7.47, 8.39], "O50": [1.8, 4.37, 8.51], "O51": [10.19, 2.38, 1.48], "O52": [0.83, 7.2, 5.14], "O53": [5.82, 8.59, 0.39], "O54": [3.98, 3.45, 3.28], "O55": [5.61, 10.54, 9.31], "O56": [8.08, 6.46, 7.06], "O57": [5.83, 0.27, 1.38], "O58": [9.23, 0.88, 9.25], "O59": [10.29, 5.06, 6.48], "O60": [0.83, 10.07, 7.77], "O61": [8.57, 6.69, 4.64], "O62": [2.51, 3.87, 0.84], "O63": [0.13, 5.12, 1.5], "O64": [9.0, 2.91, 7.6], "O65": [8.76, 10.03, 0.68], "O66": [7.3, 4.57, 8.74], "O67": [1.02, 1.2, 10.51], "O68": [7.99, 1.82, 0.42], "O69": [9.35, 3.62, 10.21], "O70": [10.23, 0.31, 3.19], "O71": [5.78, 4.56, 6.37], "O72": [2.15, 6.3, 10.61], "O73": [7.14, 7.6, 2.54], "O74": [0.38, 8.28, 10.57], "O75": [5.58, 1.7, 6.75], "O76": [7.02, 2.29, 3.01], "O77": [7.91, 10.47, 7.52], "O78": [7.94, 1.5, 5.73], "O79": [4.77, 8.89, 3.0], "O80": [2.9, 8.75, 6.54], "O81": [3.98, 2.82, 8.86], "O82": [4.47, 6.33, 1.99], "O83": [0.94, 2.09, 8.15], "O84": [2.09, 6.49, 2.61], "O85": [7.81, 9.14, 5.25], "O86": [3.59, 5.64, 4.64], "O87": [0.47, 9.8, 5.34], "O88": [3.74, 1.65, 11.16], "O89": [6.23, 7.64, 8.49], "O90": [0.09, 1.95, 5.62], "O91": [8.02, 4.15, 5.43], "O92": [2.73, 9.84, 9.73], "O93": [4.16, 5.06, 9.86], "O94": [9.83, 8.37, 2.75], "O95": [8.5, 8.55, 9.11], "O96": [3.12, 0.86, 7.83], "O97": [5.28, 9.72, 6.41], "O98": [4.96, 0.77, 4.01], "O99": [6.61, 2.11, 9.07], "O100": [3.21, 0.46, 2.07], "O101": [6.57, 5.88, 0.04], "O102": [3.09, 3.32, 6.12], "O103": [1.64, 2.03, 3.42], "O104": [3.3, 8.44, 0.77], "O105": [1.22, 4.37, 4.44], "O106": [2.6, 0.41, 5.05], "O107": [7.59, 10.04, 3.11], "O108": [8.67, 7.14, 0.4], "O109": [3.78, 7.56, 9.22], "O110": [6.33, 5.11, 3.8], "O111": [9.38, 3.67, 3.52], "Si112": [2.54, 3.18, 4.39]}}, "gap_in_hse06_ev": 5.73, "gap_in_r2scan_ev": 4.53, "levels": [{"charges": "+1/0", "above_valence_edge_in_hse06_ev": 4.72, "below_conduction_edge_in_hse06_ev": 1.01, "above_valence_edge_in_r2scan_ev": 3.87, "notes_on_hse06": ["Here a carrier lies mainly on the film's atoms beyond the defect's first neighbours at charge 0, in a trap that the film has anyway or that the defect made."]}, {"charges": "0/−1", "above_valence_edge_in_hse06_ev": 4.36, "below_conduction_edge_in_hse06_ev": 1.37, "above_valence_edge_in_r2scan_ev": 3.55, "notes_on_hse06": ["Here a carrier lies mainly on the film's atoms beyond the defect's first neighbours at charge 0, in a trap that the film has anyway or that the defect made."]}, {"charges": "+1/−1", "above_valence_edge_in_hse06_ev": 4.54, "below_conduction_edge_in_hse06_ev": 1.19, "above_valence_edge_in_r2scan_ev": 3.71}], "vertical_levels": [{"from_charge": "−1", "to_charge": "0", "above_valence_edge_in_hse06_ev": 1.11, "below_conduction_edge_in_hse06_ev": 4.62}], "states_in_hse06": [{"charge": "+1", "unpaired_electrons": 0, "lowest_of_the_charges_tried_at_fermi_levels": "below 4.54 eV", "formation_energy_in_r2scan_ev": -0.91, "correction_included_in_hse06_ev": 0.12, "bonds_of_the_added_Si": "O at 1.59, O at 1.63, O at 1.70, O at 1.71 Å", "unpaired_electrons_tried_in_either_method": [0], "starts": {"HSE06": 1, "r²SCAN": 8}, "largest_force_ev_per_angstrom": 0.027, "relaxed_positions_of_atoms_that_moved_over_0.15_angstrom": {"Al11": [9.78, 4.1, 2.12], "Al27": [9.57, 3.55, 5.53], "Hf40": [6.94, 3.17, 7.16], "O64": [9.01, 2.99, 7.4], "O86": [3.66, 5.81, 4.64], "O90": [0.08, 1.82, 5.7], "O91": [7.83, 4.13, 5.47], "O102": [3.02, 3.33, 5.95], "O103": [1.74, 2.08, 3.55], "O105": [1.45, 4.46, 4.19], "O111": [9.36, 3.61, 3.74]}}, {"charge": "0", "unpaired_electrons": 1, "carriers": "some trapped elsewhere in the film", "formation_energy_in_r2scan_ev": 2.95, "bonds_of_the_added_Si": "O at 1.59, O at 1.63, O at 1.67, O at 1.71 Å", "atoms_with_most_spin": [{"atom": "Hf37", "spin": 0.41, "from_the_added_atom_angstrom": 3.5, "bonds": "O at 2.03, O at 2.13, O at 2.14, O at 2.26, O at 2.33, O at 2.35, O at 2.37 Å"}, {"atom": "Hf30", "spin": 0.25, "from_the_added_atom_angstrom": 3.3, "bonds": "O at 2.04, O at 2.08, O at 2.08, O at 2.16, O at 2.20, O at 2.25 Å"}], "other_minima": [{"uncorrected_energy_over_this_in_hse06_ev": 0.82, "unpaired_electrons": 1, "carriers": "on or beside the defect"}], "unpaired_electrons_tried_in_either_method": [1], "starts": {"HSE06": 3, "r²SCAN": 12}, "largest_force_ev_per_angstrom": 0.043, "relaxed_positions_of_atoms_that_moved_over_0.15_angstrom": {"Al4": [4.7, 5.28, 3.34], "Al11": [9.78, 4.1, 2.12], "Al15": [0.59, 9.05, 3.64], "Al25": [1.91, 6.13, 4.27], "Al27": [9.56, 3.55, 5.53], "Hf37": [4.96, 1.9, 2.17], "Hf40": [6.93, 3.16, 7.15], "O52": [0.89, 7.07, 5.3], "O54": [4.0, 3.61, 3.53], "O64": [9.0, 2.98, 7.42], "O86": [3.68, 5.89, 4.68], "O88": [3.7, 1.59, 11.01], "O90": [0.06, 1.81, 5.71], "O91": [7.83, 4.13, 5.47], "O102": [3.01, 3.35, 5.98], "O103": [1.8, 2.09, 3.58], "O105": [1.48, 4.47, 4.19], "O111": [9.36, 3.64, 3.74]}}, {"charge": "−1", "unpaired_electrons": 0, "carriers": "on or beside the defect", "lowest_of_the_charges_tried_at_fermi_levels": "above 4.54 eV", "formation_energy_in_r2scan_ev": 6.5, "correction_included_in_hse06_ev": 0.11, "bonds_of_the_added_Si": "O at 1.65, O at 1.72, O at 1.77, Al at 2.39 Å", "unpaired_electrons_tried_in_either_method": [0, 2], "starts": {"HSE06": 1, "r²SCAN": 20}, "largest_force_ev_per_angstrom": 0.015, "relaxed_positions_of_atoms_that_moved_over_0.15_angstrom": {"Al1": [7.47, 3.83, 3.56], "Al2": [4.09, 4.93, 6.07], "Al8": [9.79, 6.54, 5.94], "Al11": [9.82, 4.15, 2.27], "Al15": [0.73, 8.46, 3.93], "Al21": [8.27, 8.42, 3.77], "Al24": [1.67, 5.44, 1.01], "Al25": [1.42, 5.55, 3.99], "Al27": [9.75, 3.67, 5.09], "Hf28": [7.76, 8.36, 7.01], "Hf31": [9.4, 1.06, 7.17], "Hf35": [8.51, 1.05, 2.42], "O42": [6.05, 7.28, 5.96], "O43": [8.07, 4.65, 1.96], "O44": [9.94, 8.06, 6.97], "O51": [10.32, 2.62, 1.44], "O52": [0.8, 6.93, 4.97], "O56": [8.14, 6.31, 7.1], "O59": [10.36, 4.9, 6.38], "O61": [8.48, 6.91, 4.78], "O63": [0.07, 5.03, 1.26], "O66": [7.15, 4.57, 8.77], "O69": [9.26, 3.62, 10.04], "O70": [10.29, 0.48, 3.1], "O76": [6.74, 2.29, 3.05], "O78": [7.82, 1.56, 5.82], "O84": [2.02, 6.38, 2.51], "O85": [7.8, 9.32, 5.26], "O86": [3.74, 5.84, 4.62], "O87": [0.5, 9.6, 5.27], "O90": [0.01, 1.82, 5.65], "O102": [3.07, 3.38, 5.97], "O103": [1.75, 2.22, 3.56], "O105": [-0.12, 4.61, 3.88], "O111": [9.04, 2.9, 3.49], "Si112": [2.56, 3.46, 4.27]}}]}